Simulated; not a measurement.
{"formula": "PtN2S2", "space_group": "C2/m", "property": "point defect", "of": {"defect": "interstitial H"}, "method": {"name": "HSE06 supercell at one k-point, with the atoms held where r²SCAN+rVV10 left them after a search in PBEsol, and corrected for its size", "program": "VASP 6.6.1, with our DFT code for the band gap and the permittivities, and pydefect 0.10.1 for the correction"}, "notes": ["Charges from +1 to −1 were calculated, in a supercell of 60 atoms whose images lie 10.6 Å apart. There, at one mean-value k-point, away from Γ, VASP relaxed 13 defect structures with PBEsol, and then, with r²SCAN+rVV10, the best at each charge that the defect held. A relaxation stops, often at its first step in the second functional, once it is predicted to gain under 4 meV more in the first or 8 meV in the second, and that gain is counted. One that runs out of steps may have up to 50 meV left. The size correction (after Kumagai and Oba) uses a static permittivity of 2.9 to 9.4 by axis.", "Only its likeliest places were calculated, so a lower one may have been missed. Only the nearest neighbours are listed, so longer bonds may be left out.", "In such a compound of Pt, HSE06's gap may be too wide as well as too narrow, and the levels' depths err with it.", "The remaining notes are on the crystal's structure and ground state.", "The gap in r²SCAN+rVV10 is typically 20 to 30% too narrow, by our tests."], "caution": "Some of these results are doubtful; see the notes after them.", "structure": {"cell": {"a": 6.117, "b": 3.528, "c": 9.237, "beta": 95.18}, "sites": [["Pt", "2a", 0, 0, 0], ["N", "4i", 0.0416, 0, 0.45], ["S", "4i", 0.3149, 0, 0.8651]], "relaxed_in": "r²SCAN+rVV10", "starting_structure": "a calculated one from the Alexandria database"}, "values": {"host_band_gap_eV": 2.67, "stable_charges": [1, 0, -1], "transition_levels": [{"charges": "+1/0", "above_valence_band_eV": 1.6, "below_conduction_band_eV": 1.06}, {"charges": "0/-1", "above_valence_band_eV": 2.08, "below_conduction_band_eV": 0.58}]}, "ground_state": {"method": "r²SCAN+rVV10", "program": "our DFT code", "energy_above_hull_meV_per_atom": 20, "magnetic_order": "none"}, "notes_on_the_results": {"notes": ["VASP then ran HSE06 on three of the defect's structures and on the perfect cell, with the atoms held. Those are the states that were stable in r²SCAN or might become so, and the hybrid hasn't tested any other charge. The valence-band top is the perfect cell's highest level, moved by r²SCAN's step from its k-point to the true top, and the gap of 2.7 eV is HSE06's by our DFT code. These values leave out spin–orbit coupling, which narrows the ground state's gap by 0.05 eV.", "As the Fermi level rises through the gap, the defect's charge goes from +1 to 0, then −1. (+1/0) lies 1.60 eV above the valence-band top and 1.06 eV below the conduction-band bottom. (0/−1) lies 2.08 eV above the valence-band top and 0.58 eV below the conduction-band bottom.", "Counting from the valence-band top, the study from r²SCAN+rVV10's energies, in the same gap, has (+1/0) at 1.54 eV; (0/−1) at 2.02 eV.", "At a charge of +1, it has 1 S at 1.35 Å. At a charge of 0, with one unpaired electron and 82% of the atoms' spin on one Pt and one S, it has 1 S at 1.36 Å. At a charge of −1, it has 1 S at 1.39 Å.", "At a charge of −1, HSE06 leaves a force of 0.8 eV/Å, net of any in the perfect cell, on an atom, so that state might gain up to some tenths of an eV by relaxing."], "on_the_method": {"known_error": "This sort of defect wasn't checked systematically, but donors' levels deeper than 0.1 eV were 0.3 eV from measured ones on average, and anion vacancies' 0.5 eV."}}, "run_times": {"this_property": ["Our DFT code, r²SCAN single point, 2 runs (5 atoms): 5 s (98 k-points) and 11 s (384 k-points) on 4 vCPUs (AMD EPYC).", "Our DFT code, r²SCAN single point with band energies, 3 runs (5 atoms, 98 k-points): from 5 s (bands at 15 k-points) to 8 s (bands at 165 k-points) on 4 vCPUs (AMD EPYC), summing to 19 s.", "Our DFT code, HSE06 single point with band energies (5 atoms, 98 k-points, bands at 10 k-points): 47 s on 16 vCPUs (AMD EPYC).", "Our DFT code, r²SCAN single point with band energies (5 atoms, 192 k-points, bands at 4 k-points): 6 s on 4 vCPUs (AMD EPYC).", "Our DFT code, r²SCAN DFPT Γ-point phonons, permittivity and Born charges with their ground state (5 atoms, 192 k-points, further k-points of its own for the field's response): 28 s on 16 vCPUs (AMD EPYC).", "pydefect, finite-size charge corrections, 17 runs: 2 to 4 s each on 4 vCPUs, summing to 49 s.", "Its runs, timed or not, include those on the perfect crystal, and the semilocal search for the defect's structures."]}}